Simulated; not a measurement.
{"molecule": "Te(OH)(OtBu)", "what": "The cross section and rate for the ionisation of (tert-butoxo)(hydroxo)tellurium by electrons, with its polarisability, in the gas", "formula": "C4H10O2Te", "ligands": {"OH": "hydroxo", "OtBu": "tert-butoxo"}, "about": "Each species is calculated as one molecule in vacuum, in its lowest form found. Molecules are chosen to fill series, and some have never been made.", "series": ["The ions of M(OH)(OtBu), in the gas", "The ions of Te(OtBu)X, in the gas", "The ions of Te(OH)X, in the gas"], "method": {"structure": "The lowest form found of the neutral, a singlet, from starts that the learned potential OrbMol-v2 proposed. It was relaxed in ωB97X-D3(BJ), in PySCF.", "cross_section": "The binary-encounter-Bethe (BEB) model of Kim and Rudd (Phys. Rev. A 50, 3954), a formula with no fitted constant, on the binding and kinetic energies of Hartree–Fock orbitals from PySCF 2.15.1. Those are in def2-TZVP. The level with the largest share (93%) of the orbital that ωB97X-D3(BJ)'s ion lacks is moved to ωB97M-V's vertical ionisation energy, as is any that lies above that, and the others keep Hartree–Fock's energies, which are often too deep. The rates depend strongly on those levels, so they're rougher than the peak. It's the total over all the ions that a collision gives, but leaves out excitation followed by autoionisation. Orbitals of like energies are listed together. Atoms beyond Ne have that basis uncontracted, and SBKJC core potentials, after Huo and Kim (Chem. Phys. Lett. 319, 576). Ionisation from those cores is left out.", "on_G₀W₀'s_levels": "The same sum, on ωB97X-D3(BJ)'s orbitals in that basis, with their binding energies from PySCF's G₀W₀ (density-fitted, by analytic continuation), and with no level moved. Each estimates a band of the photoelectron spectrum, without spin–orbit coupling, though beyond about 20 eV a real band often breaks up into satellites. Levels that DFT puts deeper than 40 eV only keep DFT's energies, and are marked so. A level's make-up is Löwdin's, in the free atoms' orbitals.", "dipole_and_polarisability": "ωB97M-V without its VV10 term, in PySCF, with all electrons in x2c-TZVPPall and diffuse functions. The polarisability is the electronic part alone, from the dipole in small static fields."}, "checks_against_measurements": ["On 13 measured peak cross sections of main-group molecules (etchants, CO2 and halides of Si, Ga, Ge and Sn), BEB on Hartree–Fock's levels is off by a mean of 1.54 Å² (20.6%), and it misses the limits that were set beforehand (20% in values, 50% in their differences, and 85% of those with the right sign). Its mean signed error is -9.8%, and its largest is 3.71 Å². Its differences between related molecules are 38% off, and 10 of the 11 that are clearly not zero have the right sign. On those 13, BEB on G₀W₀'s levels is off by 22.7%, and misses the limits too. On 7 more (alcohols, oxides of nitrogen and C2H2), which are too few to judge, the two are off by 12.5% and 20.6%, or 16.1% and 19.5% with a rough value for SiMe4.", "The rates, and the cross sections away from the peak, aren't checked.", "On 240 measured photoelectron bands up to 20 eV, of 50 small closed-shell molecules with no metal (matched in order), G₀W₀ is off by a mean of 0.24 eV (1.6%) and at most 1.0 eV, which passes the limit of 3% that was set beforehand. On 58 measured first bands of closed shells, many with heavy atoms, G₀W₀ is off by a mean of 0.15 eV (1.3%) and at most 0.5 eV, which passes the limit of 3% that was set beforehand. Radicals' aren't checked.", "On 16 measured polarisabilities (of hydrides, halides, three metallocenes and OsO4), ωB97M-V is off by a mean of 0.31 Å³ (3.6%), which passes the limit of 6% that was set beforehand, as do its trends. It had no case like this one, so this counts as unchecked."], "vertical_ionisation_energy_eV": {"ωB97M-V": 8.11, "PBE0-D3(BJ)": 7.99, "r²SCAN-D4": 7.87, "B2GP-PLYP-D3(BJ)": 8.01, "CCSD(T)": 8.1}, "Hartree–Fock_orbitals_[binding_eV,kinetic_eV,electrons]": [[8.2, 18.5, 2, "moved to the ionisation energy"], [11.7, 46.0, 2], [12.0, 49.1, 2], [13.3, 38.0, 2], [13.8, 41.9, 4], [14.0, 28.9, 2], [14.3, 40.8, 4], [15.3, 33.2, 4], [16.8, 33.9, 4], [17.1, 33.9, 2], [18.0, 43.2, 2], [20.0, 39.9, 2], [22.4, 29.4, 2], [25.5, 34.8, 4], [29.0, 40.1, 2], [36.2, 68.3, 4], [305.7, 435.9, 8], [559.5, 794.5, 4]], "BEB_cross_section_Å²": {"10 eV": 0.575, "12 eV": 1.16, "15 eV": 2.59, "20 eV": 6.29, "30 eV": 12.0, "50 eV": 16.8, "70 eV": 17.9, "100 eV": 17.6, "200 eV": 14.0, "500 eV": 8.29, "1000 eV": 5.04}, "its_peak": {"eV": 76, "Å²": 18.0}, "BEB_rate_coefficient_for_Maxwellian_electrons_m³_per_s": {"kT = 2 eV": {"value": 6.8e-16, "with_the_methods'_highest_and_lowest_ionisation_energies": [6.8e-16, 7.8e-16]}, "kT = 3 eV": {"value": 4.3e-15, "with_the_methods'_highest_and_lowest_ionisation_energies": [4.3e-15, 4.7e-15]}, "kT = 5 eV": {"value": 2.5e-14, "with_the_methods'_highest_and_lowest_ionisation_energies": [2.5e-14, 2.6e-14]}, "kT = 10 eV": {"value": 1.2e-13, "with_the_methods'_highest_and_lowest_ionisation_energies": [1.2e-13, 1.3e-13]}}, "on_G₀W₀'s_levels": {"G₀W₀_levels_[binding_eV,kinetic_eV,electrons,make-up]": [[8.0, 21.2, 2, "86% Te 5p"], [10.4, 55.7, 2, "64% O 2p, 23% C 2p"], [10.8, 51.6, 2, "54% O 2p, 27% C 2p"], [12.1, 49.1, 2, "57% O 2p, 25% C 2p"], [12.6, 39.4, 4, "46% C 2p, 25% O 2p"], [13.0, 37.2, 2, "32% O 2p, 29% C 2p"], [13.1, 32.3, 2, "47% C 2p, 34% H 1s"], [13.3, 40.9, 2, "37% C 2p, 33% O 2p"], [14.2, 31.6, 4, "48% C 2p, 28% H 1s"], [15.3, 36.2, 2, "34% C 2p, 25% O 2p"], [15.5, 30.3, 2, "61% C 2p, 21% H 1s"], [15.6, 33.7, 2, "50% C 2p, 20% H 1s"], [16.4, 40.5, 2, "39% O 2p, 30% C 2p"], [18.1, 42.0, 2, "23% O 2p, 22% C 2p"], [20.2, 29.0, 2, "49% Te 5s, 28% O 2p"], [22.5, 35.4, 4, "46% C 2s, 31% H 1s"], [25.0, 41.2, 2, "53% C 2s"], [30.6, 67.7, 4, "68% O 2s"], [279.7, 435.5, 8, "99% C 1s", "DFT's"], [523.1, 793.9, 4, "100% O 1s", "DFT's"]], "BEB_cross_section_Å²": {"10 eV": 0.579, "12 eV": 1.35, "15 eV": 3.45, "20 eV": 7.93, "30 eV": 14.3, "50 eV": 19.5, "70 eV": 20.5, "100 eV": 19.9, "200 eV": 15.8, "500 eV": 9.24, "1000 eV": 5.6}, "its_peak": {"eV": 73, "Å²": 20.5}, "BEB_rate_coefficient_for_Maxwellian_electrons_m³_per_s": {"kT = 2 eV": 8e-16, "kT = 3 eV": 5.3e-15, "kT = 5 eV": 3e-14, "kT = 10 eV": 1.5e-13}, "agreement": "Its first level, at 8.01 eV, is 1% below ωB97M-V's vertical ionisation energy without its spin–orbit shift. Its peak is 14% above that on Hartree–Fock's levels, and its rate at kT = 3 eV is 23% above theirs."}, "in_ωB97M-V": {"dipole_moment_D": 0.65, "mean_polarisability_Å³": 14.7}, "atoms_in_ωB97X-D3(BJ)_Å": "Te 0.000 0.000 0.000; O -0.827 -1.698 -0.488; H -1.673 -1.778 -0.030; C -0.431 0.009 -3.314; C -0.536 1.347 -2.583; C -1.637 2.213 -3.195; C 0.801 2.087 -2.589; O -0.975 1.145 -1.213; H 0.350 -0.627 -2.868; H -1.386 -0.535 -3.259; H -0.174 0.173 -4.372; H -2.602 1.686 -3.155; H -1.406 2.448 -4.245; H -1.734 3.156 -2.636; H 0.715 3.036 -2.036; H 1.115 2.311 -3.620; H 1.589 1.475 -2.122", "run_times": ["ωB97X-D3(BJ) relaxations of a neutral species, with its vibrations, and its single points in four functionals and with spin–orbit coupling, and its ions at that structure, its Hartree–Fock orbitals and its dipole in small fields, in PySCF (17 atoms): 731 s on 8 vCPUs (AMD EPYC).", "ωB97X-D3(BJ) single points of a neutral and its cation, with the neutral's Hartree–Fock orbitals and G0W0 levels, in PySCF (17 atoms): 101 s on 8 vCPUs (AMD EPYC)."]}